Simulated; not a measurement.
{"formula": "Ca2RhPdN", "space_group": "P4/mmm", "property": "optical response and colour of a metal", "method": {"name": "r²SCAN", "program": "dft", "known_error": "In our tests on 21 metals, its reflectance near 633 nm missed the measured one by 4 percentage points in the median, but by 19 to 28 in copper, TiN and AuAl₂, and in an earlier test by 38 in VN."}, "notes": ["The spectrum is that of independent particles, without local fields or spin–orbit coupling. The free electrons' damping isn't calculated, but taken as 0.1 eV. The transitions between bands are smeared by 0.1 eV, and their lifetimes, which would smooth peaks and dips, are left out.", "A reflectance is a flat surface's at normal incidence, and the colour is that of its mirror reflection in daylight. They and ε are means over polarisations. The film is free-standing and has that mean ε, and the sunlight is AM1.5G. The sphere is far smaller than the wavelength, and a value for a range is a mean over photon energy.", "The lowest plasmon is taken as the first energy at which ε₁ rises through zero with an ε₂ under 2, or under 5 if that zero is sharp. The strongest peak of energy loss can lie far higher. Over 8 eV ε₁ often grazes zero, so the plasmon can be many eV wide, and another zero could have counted. Its energy hasn't been tested against measurement."], "structure": {"cell": {"a": 4.966, "c": 3.745}, "sites": [["Ca", "2e", 0, 0.5, 0.5], ["Rh", "1a", 0, 0, 0], ["Pd", "1c", 0.5, 0.5, 0], ["N", "1b", 0, 0, 0.5]], "relaxed_in": "r²SCAN", "starting_structure": "a calculated one from the Alexandria database"}, "values": {"unscreened_plasma_energy_of_free_electrons_eV": 4.4, "least_unscreened_plasma_energy_over_polarisations_eV": 2.75, "polarisation_of_plasmon_and_onset": "along c", "lowest_plasmon_eV": 8.89, "interband_onset_eV": null, "reflectance_percent": {"450 nm": 51, "550 nm": 61, "633 nm": 64, "650 nm": 64}, "permittivity_at_633_nm": {"ε1": -8.5, "ε2": 13}, "interband_ε2": {"0.5 eV": 45, "0.75 eV": 45, "1 eV": 32, "1.25 eV": 21, "1.5 eV": 15, "2 eV": 12, "3 eV": 5.6, "5 eV": 3.4}, "plasmonic_quality_−ε1/ε2_at_633_nm": 0.67, "colour_CIELAB": {"L*": 82, "a*": 1, "b*": 8, "C*": 8}, "sunlight_absorbed_by_an_opaque_piece_percent": 38, "daylight_through_a_10_nm_film_percent": 40, "width_of_hyperbolic_range_eV": 0.0, "absorption_of_a_small_sphere_in_water_um2_per_um3": {"400 to 700 nm": 30, "700 to 1350 nm": 5.7}, "mean_interband_ε2_from_800_to_2500_nm": 31}, "ground_state": {"method": "r²SCAN", "program": "dft", "energy_above_hull_meV_per_atom": 54, "magnetic_order": "none"}, "notes_on_the_results": {"notes": ["The free electrons' plasma energy is 4.40 eV (2.8 across c and 6.5 along c). The plasmon is given for light polarised along c, where the crystal conducts best. That polarisation's ε₁ first rises through zero at 4.49 eV, but with an ε₂ of 3.7 that is too damped to count as a plasmon. With such a loss a zero counts only if its width is under a fifth of its energy, and this one's width is 2.20 eV. The lowest zero that is sharp, or has little loss, is the plasmon at 8.89 eV.", "Up to 8 eV, the mean ε₂ of the transitions between bands has a local peak of 4.2 at 6.2 eV. For light polarised along c, the ε₂ of the transitions between bands is already over 1 at 0.3 eV, the lowest energy that is looked at, so no onset is given. A clear window, in which it stays under 1 just above the plasmon, is looked for only where the plasmon lies under 5 eV.", "At 633 nm, by axis, ε is −5.1 + 15i across c and −15 + 8.8i along c. Depending on the polarisation, it reflects 57% across c and 79% along c, a contrast of 23 points by the unrounded values.", "Between 0.5 and 5 eV, a small sphere of it in water absorbs with its most prominent peak at 3.39 eV, where its cross-section for each volume is 75 μm² per μm³ and ε is −3.0 + 4.0i for the polarisation that absorbs most. The sphere's plasmon needs ε₁ near −3.5 and a small ε₂.", "From 5.79 eV to 7.29 eV, ε₁ is negative for one polarisation and positive for another, and that is the widest of several such stretches. But to count as hyperbolic it has to be larger in size than ε₂ in both, and no such range is 0.05 eV wide. Within that stretch it comes nearest at 6.66 eV, where ε is 0.85 + 3.5i across c and −0.83 + 3.4i along c."]}, "run_times": {"this_property": ["r²SCAN single point with independent-particle optics (5 atoms, 576 k-points, 288-point k-mesh for the optics, 79 bands, k·p interpolation between the k-points): 44 s on 4 vCPUs (AMD EPYC)."]}}